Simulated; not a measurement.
{"material": "amorphous SiO₂/largely crystalline HfO₂ with an oxide layer of 75% Te and 25% La", "family": "dipole layers between amorphous silica and largely crystalline hafnia", "design": {"dopant": "Te", "codopant": "La", "share": 25}, "added_cations_1e14_per_cm2": {"La": 1.81, "Te": 5.44}, "method": "Learned potentials made this structure. NEP89 quenched the two films, and PET-MAD relaxed them, and then, with every mass set to 25 u, melted the middle of the stack at 5000 K, held it at 3200 K for 4.5 ps, cooled it to 1400 K in 9 ps and then to 100 K, and relaxed it. r²SCAN at 500 eV (PAW, Γ point, dipole correction) then relaxed it for up to 12 steps, towards 0.12 eV/Å. Atoms tagged 0 stayed where the potentials put them, and those tagged 2 moved as one body. The undoped stacks' and crystalline oxides' values were calculated beforehand in the DFT code, with the same PAW files. A threshold shift is the vacuum step of a blank, which is the same stack with a layer of HfO₂, less this stack's.", "check_against_measurements": "This method missed its check: for six elements, differences between mean shifts were 0.32 V off, where 0.25 was allowed and predicting no change gives 0.44. That supports a large change's direction, and not its size. The other quantities are unchecked. No measured shift was compared for Te.", "limits": "There is no silicon channel, gate metal or fixed charge, and the layer was put at the interface by hand. The potentials have no explicit long-range electrostatics. PET-MAD's energies favour large dipoles more than r²SCAN's do, so it probably exaggerates differences between layers. The slab's free faces can set its gap. The melt's height is fixed by an assumed volume for each oxide, which the added thickness mostly repeats.", "note": "This is one small glass. Its step scatters from glass to glass by 0.6 to 1.2 V, depending on the layer, so only the mean of many is a prediction. A state's shares are as the DFT code divides it among the atoms, and another division would give other shares.", "zero_of_the_shifts": "The blank only adds HfO₂ to HfO₂, which should shift nothing, yet its vacuum step lies 0.26 ± 0.05 V from that of the stack with no layer, for an unknown cause. So the zero of these shifts is unsure by about that much, and those from the blank were mostly more negative than the measured ones.", "threshold_shift_of_all_cells_V": {"mean": -0.716, "standard_error": 0.081, "cells": 128, "mean_from_the_stack_with_no_layer": -0.451}, "r2SCAN": {"vacuum_step_hafnia_less_silica_eV": 0.428, "slab_gap_eV": 3.175, "highest_filled_state_shares": {"O": 0.96, "Si": 0.0, "Hf": 0.04, "Te": 0.0, "La": 0.0}, "lowest_empty_state_shares": {"O": 0.5, "Si": 0.04, "Hf": 0.01, "Te": 0.42, "La": 0.03}, "threshold_shift_V": -2.046, "largest_force_left_eV_per_angstrom": 0.062, "dopants": {"La": {"effective_coordination_number": 6.45, "oxygen_bond_angstrom": 2.5, "share_of_its_oxygens_on_Si": 0.0, "share_of_its_oxygens_on_Hf": 0.77}, "Te": {"effective_coordination_number": 3.05, "oxygen_bond_angstrom": 1.904, "share_of_its_oxygens_on_Si": 0.16, "share_of_its_oxygens_on_Hf": 0.68}}, "Si_O_Si_bridges": 45, "oxygens_on_one_Si": 6, "O_O_bonds": 0}, "structure_from_the_learned_potentials": {"cell_angstrom": [10.5, 10.5, 30.0], "elements": "O O O O Si O Si O O O O O Si O O Si Si Si O Si Si O O O Si O Si O O Si O O O Si O O O O O Si Si O O Si O O O O O Si Si O O O O O O Si Si O Si O O O Si Si O O Si O O Si O O Hf Hf O O O O O O O O O Hf Hf O Hf O Hf Hf Hf Hf O O Hf O Hf O O O O O O O O Hf Hf O Hf Hf Hf O O O Hf O O O O O O Hf O Hf O O O O O O Hf Hf O O O Hf O O O O Hf Hf O O Te O O O O O Te O Te O O La Te O Te La O O Te O O", "tags": "10110000110111101011100100001110110111110001000101110100000011100101001011211212112221121211122221221211121222221122222121121111121221211112221211111111111111111111111", "positions_angstrom": [[4.711, 7.391, 10.504], [8.443, 6.073, 7.834], [6.999, 7.902, 11.987], [2.586, 1.921, 10.394], [9.724, 2.888, 8.315], [2.887, 0.908, 8.019], [4.263, 3.494, 6.987], [10.034, 6.24, 5.824], [0.727, 9.657, 10.029], [9.674, 0.53, 11.78], [4.219, 4.968, 6.32], [9.984, 6.73, 10.181], [3.618, 1.77, 9.188], [3.18, 5.205, 10.594], [3.401, 5.472, 13.223], [7.697, 0.242, 5.845], [2.44, 4.953, 12.038], [8.454, 5.959, 6.2], [7.197, 1.087, 11.221], [3.692, 6.863, 14.069], [5.383, 8.187, 11.757], [3.634, 6.554, 8.182], [2.22, 6.694, 6.018], [1.073, 5.878, 12.07], [1.938, 1.7, 6.933], [7.77, 4.581, 5.61], [6.352, 8.117, 6.104], [4.83, 7.526, 5.96], [7.87, 5.152, 10.303], [5.937, 0.246, 10.673], [8.666, 3.106, 11.786], [3.028, 2.708, 6.231], [8.913, 8.836, 9.022], [9.066, 5.636, 9.296], [8.655, 2.882, 7.127], [9.205, 1.888, 9.516], [4.075, 1.84, 12.688], [4.803, 7.661, 13.171], [2.433, 1.425, 16.483], [8.698, 1.655, 11.033], [7.491, 9.409, 8.488], [9.236, 10.458, 5.401], [0.541, 7.594, 7.918], [0.537, 10.115, 11.576], [6.641, 9.567, 5.372], [3.904, 3.24, 8.579], [10.012, 4.357, 8.949], [6.594, 9.624, 9.759], [6.643, 8.289, 7.687], [3.441, 6.634, 9.807], [7.523, 4.331, 11.677], [1.679, 0.554, 12.285], [7.672, 0.173, 7.479], [0.475, 8.513, 12.151], [0.144, 10.117, 7.686], [0.609, 8.67, 5.517], [5.844, 3.1, 6.816], [0.024, 8.908, 8.766], [0.727, 7.261, 6.318], [7.322, 1.73, 5.292], [0.745, 7.161, 11.131], [2.014, 3.414, 12.349], [2.077, 7.452, 10.236], [1.306, 0.767, 5.761], [0.179, 10.134, 6.056], [2.59, 1.912, 11.995], [0.671, 2.4, 7.734], [7.41, 5.161, 13.031], [3.73, 6.478, 6.584], [7.495, 7.1, 5.558], [4.975, 1.134, 9.754], [7.357, 3.101, 6.199], [4.271, 6.537, 15.504], [10.293, 3.249, 18.719], [7.403, 7.098, 24.28], [0.461, 3.766, 20.551], [4.93, 4.004, 18.587], [8.55, 1.848, 24.707], [2.452, 9.604, 20.179], [8.877, 3.6, 22.894], [4.93, 1.883, 21.044], [0.486, 8.055, 16.614], [3.3, 5.345, 24.705], [0.903, 3.596, 22.702], [0.864, 8.848, 24.66], [0.76, 10.392, 20.584], [9.03, 1.579, 18.453], [8.552, 8.846, 24.708], [4.481, 5.61, 17.289], [6.151, 3.6, 22.695], [1.119, 10.416, 16.806], [3.898, 9.123, 18.953], [9.026, 7.224, 20.339], [7.403, 3.598, 24.281], [3.306, 8.852, 24.704], [6.11, 8.85, 24.649], [4.742, 8.85, 23.174], [7.487, 6.038, 19.492], [9.994, 8.849, 23.185], [3.305, 1.849, 24.703], [10.007, 5.96, 18.32], [3.622, 3.598, 22.887], [4.454, 7.055, 18.795], [7.762, 9.413, 14.272], [2.41, 7.824, 14.06], [3.626, 7.099, 22.894], [2.686, 9.278, 17.402], [4.742, 1.85, 23.174], [7.406, 0.097, 24.281], [0.861, 1.85, 24.662], [9.994, 1.849, 23.186], [2.156, 3.597, 24.284], [6.076, 0.219, 20.493], [2.257, 4.401, 20.38], [8.875, 7.102, 22.889], [6.105, 5.349, 24.652], [2.156, 7.098, 24.285], [6.152, 7.097, 22.693], [0.904, 7.101, 22.701], [4.915, 5.375, 21.046], [3.625, 0.101, 22.887], [6.689, 2.049, 14.034], [7.762, 3.021, 17.9], [2.16, 0.098, 24.286], [7.513, 8.23, 20.91], [5.912, 7.075, 20.434], [10.478, 3.02, 14.52], [10.456, 1.808, 20.994], [6.266, 8.91, 18.757], [0.858, 5.353, 24.653], [2.19, 5.773, 17.455], [8.548, 5.351, 24.704], [4.739, 5.348, 23.176], [8.052, 4.927, 17.759], [6.11, 1.851, 24.648], [4.946, 8.894, 20.929], [9.903, 5.398, 21.04], [4.084, 3.64, 20.351], [4.797, 0.39, 18.907], [8.878, 0.098, 22.895], [0.904, 0.097, 22.705], [6.153, 0.098, 22.695], [0.546, 7.898, 14.58], [9.99, 5.352, 23.18], [9.273, 7.214, 13.789], [6.442, 5.653, 16.952], [7.413, 7.613, 13.882], [10.189, 8.807, 21.027], [3.586, 3.822, 16.4], [10.167, 1.506, 16.625], [6.044, 3.552, 11.598], [0.233, 0.139, 18.646], [7.604, 8.811, 17.447], [0.296, 9.897, 14.946], [5.39, 3.174, 13.401], [2.892, 2.475, 18.849], [8.983, 4.764, 15.936], [1.091, 3.559, 16.672], [4.076, 2.21, 17.417], [8.039, 0.121, 17.09], [9.762, 4.752, 14.192], [8.865, 0.965, 14.791], [7.81, 0.824, 19.858], [5.12, 9.803, 11.715], [1.044, 7.065, 18.158], [9.018, 8.391, 18.588], [0.73, 5.75, 14.94]]}, "structure_after_r2SCAN": {"cell_angstrom": [10.5, 10.5, 30.0], "elements": "O O O O Si O Si O O O O O Si O O Si Si Si O Si Si O O O Si O Si O O Si O O O Si O O O O O Si Si O O Si O O O O O Si Si O O O O O O Si Si O Si O O O Si Si O O Si O O Si O O Hf Hf O O O O O O O O O Hf Hf O Hf O Hf Hf Hf Hf O O Hf O Hf O O O O O O O O Hf Hf O Hf Hf Hf O O O Hf O O O O O O Hf O Hf O O O O O O Hf Hf O O O Hf O O O O Hf Hf O O Te O O O O O Te O Te O O La Te O Te La O O Te O O", "tags": "10110000110111101011100100001110110111110001000101110100000011100101001011211212112221121211122221221211121222221122222121121111121221211112221211111111111111111111111", "positions_angstrom": [[4.542, 7.362, 10.542], [8.443, 6.073, 7.834], [6.797, 7.714, 11.982], [2.601, 1.868, 10.402], [9.724, 2.888, 8.315], [2.887, 0.908, 8.019], [4.263, 3.494, 6.987], [10.034, 6.24, 5.824], [0.733, 9.64, 10.025], [9.649, 0.479, 11.742], [4.219, 4.968, 6.32], [9.865, 6.7, 10.184], [3.626, 1.76, 9.194], [3.046, 5.13, 10.523], [3.334, 5.368, 13.121], [7.697, 0.242, 5.845], [2.32, 4.87, 11.978], [8.454, 5.959, 6.2], [7.188, 0.994, 11.194], [3.553, 6.7, 14.078], [5.215, 8.126, 11.808], [3.634, 6.554, 8.182], [2.22, 6.694, 6.018], [0.965, 5.807, 12.041], [1.938, 1.7, 6.933], [7.77, 4.581, 5.61], [6.352, 8.117, 6.104], [4.83, 7.526, 5.96], [7.766, 5.07, 10.221], [5.905, 0.177, 10.666], [8.579, 3.061, 11.694], [3.028, 2.708, 6.231], [8.914, 8.845, 9.013], [9.005, 5.594, 9.297], [8.655, 2.882, 7.127], [9.202, 1.856, 9.485], [3.996, 1.826, 12.732], [4.592, 7.656, 13.226], [2.229, 0.987, 16.401], [8.674, 1.592, 10.997], [7.491, 9.409, 8.488], [9.236, 10.458, 5.401], [0.541, 7.594, 7.918], [0.502, 10.052, 11.581], [6.641, 9.567, 5.372], [3.904, 3.24, 8.579], [10.012, 4.357, 8.949], [6.568, 9.566, 9.746], [6.643, 8.289, 7.687], [3.33, 6.581, 9.795], [7.37, 4.207, 11.557], [1.657, 0.476, 12.275], [7.672, 0.173, 7.479], [0.386, 8.445, 12.114], [0.144, 10.117, 7.686], [0.609, 8.67, 5.517], [5.844, 3.1, 6.816], [0.024, 8.908, 8.766], [0.727, 7.261, 6.318], [7.322, 1.73, 5.292], [0.641, 7.096, 11.121], [1.88, 3.338, 12.286], [1.949, 7.376, 10.192], [1.306, 0.767, 5.761], [0.179, 10.134, 6.056], [2.539, 1.855, 12.006], [0.671, 2.4, 7.734], [7.136, 4.972, 12.944], [3.73, 6.478, 6.584], [7.495, 7.1, 5.558], [4.98, 1.088, 9.723], [7.357, 3.101, 6.199], [4.143, 6.241, 15.47], [10.075, 2.785, 18.675], [7.158, 6.539, 24.198], [0.239, 3.24, 20.519], [4.708, 3.504, 18.484], [8.306, 1.29, 24.626], [2.203, 9.063, 20.1], [8.632, 3.041, 22.813], [4.674, 1.337, 20.956], [0.158, 7.61, 16.539], [3.056, 4.786, 24.623], [0.658, 3.037, 22.62], [0.619, 8.289, 24.578], [0.517, 9.841, 20.522], [8.842, 1.096, 18.494], [8.307, 8.288, 24.626], [4.272, 5.15, 17.199], [5.906, 3.042, 22.613], [0.905, 10.005, 16.748], [3.651, 8.611, 18.864], [8.772, 6.692, 20.315], [7.158, 3.04, 24.199], [3.062, 8.293, 24.622], [5.865, 8.291, 24.567], [4.498, 8.292, 23.092], [7.25, 5.513, 19.418], [9.749, 8.29, 23.104], [3.061, 1.29, 24.622], [9.801, 5.435, 18.187], [3.377, 3.04, 22.805], [4.235, 6.548, 18.704], [7.514, 9.158, 14.238], [2.211, 7.564, 14.127], [3.382, 6.54, 22.813], [2.4, 8.776, 17.331], [4.497, 1.292, 23.092], [7.161, -0.462, 24.199], [0.617, 1.291, 24.58], [9.749, 1.291, 23.105], [1.911, 3.038, 24.202], [5.823, -0.31, 20.42], [2.032, 3.86, 20.307], [8.63, 6.543, 22.807], [5.861, 4.79, 24.57], [1.911, 6.54, 24.203], [5.908, 6.538, 22.611], [0.66, 6.542, 22.619], [4.675, 4.831, 20.956], [3.381, -0.458, 22.806], [6.627, 1.977, 13.94], [7.568, 2.497, 17.802], [1.916, -0.461, 24.204], [7.252, 7.698, 20.851], [5.663, 6.536, 20.368], [10.289, 2.65, 14.44], [10.178, 1.259, 20.866], [6.07, 8.398, 18.628], [0.613, 4.794, 24.571], [1.959, 5.381, 17.338], [8.303, 4.792, 24.622], [4.495, 4.789, 23.094], [7.815, 4.414, 17.709], [5.865, 1.292, 24.566], [4.7, 8.353, 20.818], [9.66, 4.851, 20.955], [3.86, 3.11, 20.266], [4.552, -0.142, 18.812], [8.634, -0.46, 22.813], [0.66, -0.461, 22.623], [5.909, -0.461, 22.613], [0.319, 7.551, 14.533], [9.745, 4.793, 23.098], [9.072, 6.995, 13.618], [6.227, 5.139, 16.852], [7.238, 7.364, 13.843], [9.95, 8.26, 20.948], [3.377, 3.384, 16.301], [9.978, 1.118, 16.611], [5.921, 3.389, 11.463], [0.001, -0.357, 18.58], [7.452, 8.319, 17.398], [0.049, 9.534, 14.911], [5.377, 3.162, 13.344], [2.693, 1.993, 18.729], [8.772, 4.302, 15.876], [0.876, 3.133, 16.694], [3.881, 1.768, 17.304], [7.912, -0.372, 17.089], [9.568, 4.361, 14.167], [8.608, 0.658, 14.856], [7.547, 0.338, 19.811], [5.064, 9.754, 11.704], [0.766, 6.618, 18.061], [8.816, 7.861, 18.569], [0.502, 5.395, 14.846]]}, "run_times": ["melt and quench of 2 cells with the learned potential PET-MAD, 64 runs (167 atoms): 2,096 to 5,328 s each on 4 vCPUs (AMD EPYC, Intel Xeon).", "r²SCAN relaxation, 128 runs (167 atoms): 142 to 1,165 s each on 16 vCPUs (AMD EPYC, Intel Xeon).", "HSE06 single point, 4 runs (167 atoms): 651 to 1,505 s each on 16 vCPUs (AMD EPYC, Intel Xeon)."]}